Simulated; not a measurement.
{"formula": "Ba2ZnTeO6", "space_group": "Fm-3m", "property": "electric field gradients and quadrupole couplings", "method": {"name": "r²SCAN", "program": "dft", "known_error": "In our tests on 74 crystals, 83 quadrupole couplings of various elements lay typically 10% from the measured ones, and within 25% four times in five, though small ones can be far off."}, "notes": ["The gradients are for atoms at rest. Vzz is the tensor's principal value of largest size. A coupling is the size of eQVzz/h, for the isotope's tabulated quadrupole moment Q (Stone, IAEA, INDC(NDS)-0833, 2021).", "Spin–orbit coupling is left out, which can move the gradients at and beside Te. In our tests it moved some heavy elements' by next to nothing, and Bi's in Bi₂Se₃ by over half.", "The remaining notes are on the crystal's structure and ground state.", "The gap of an oxide of Zn, Cd, In or tetravalent Sn in r²SCAN is often half the real one."], "values": {"sites": {"Ba": {"Vzz_1e21_V_per_m2": 0.0}, "Zn": {"Vzz_1e21_V_per_m2": 0.0}, "Te": {"Vzz_1e21_V_per_m2": 0.0}, "O": {"Vzz_1e21_V_per_m2": 13.0, "asymmetry": 0.0, "Vzz_axis": "along ⟨100⟩ (along its bonds to Te and Zn)", "isotope": "17O", "quadrupole_coupling_size_MHz": 8.07, "highest_NQR_line_MHz": 2.42}}}, "structure": {"cell": {"a": 8.148}, "sites": [["Ba", "8c", 0.25, 0.25, 0.25], ["Zn", "4a", 0, 0, 0], ["Te", "4b", 0.5, 0.5, 0.5], ["O", "24e", 0.2617, 0, 0]], "relaxed_in": "r²SCAN", "starting_structure": "a calculated one from the Materials Project"}, "ground_state": {"method": "r²SCAN", "program": "dft", "energy_above_hull_meV_per_atom": 0, "magnetic_order": "none"}, "notes_on_the_results": {"notes": ["By Löwdin's projections, O's p orbital along the axis of Vzz holds 1.51 electrons, and the two across it 1.79 each on average. These counts move charge from anions to cations, so they compare only between sites with like neighbours, and to about 0.03 electron. They can explain a change of tens of percent in a gradient, but no smaller one."]}, "run_times": {"this_property": ["r²SCAN single point with electric field gradients (10 atoms, 7×7×7 k-mesh): 4 s on 4 vCPUs (AMD EPYC).", "r²SCAN single point (10 atoms, 7×7×7 k-mesh): 4 s on 4 vCPUs (AMD EPYC).", "Together these used 32 vCPU-seconds."]}}